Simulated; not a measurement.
{"series": "Capture at the levels of v_Ge in rutile GeO₂", "what_changes": "the charge", "about": "These values are gathered from the members' own records, and the series may have further members that aren't given here. A pair of members is compared in the methods that have both. The methods disagree on it if two put it in opposite orders, each by more than any stated margin, and it's otherwise too close to tell if one is within that margin. Signs are counted likewise. A percentage is null where the mean size is within the margin. Agreement between methods doesn't show that they're right.", "quantities": [{"quantity": "the level above the valence band, in eV", "methods_and_checks": ["DFT, in supercells of 120 to 224 sites, with the screened hybrid HSE06, r²SCAN with 1/ε∞ of exact exchange (DD-r²SCAN), the middle-range hybrid HISS and plain r²SCAN. Each has its own band edges and its own curves, along the line between the two charges' minima. A small v is a vacancy. HSE06's levels passed their lab check, missing 55 measured ones, mostly in Si, Ge and GaN, by 0.13 eV on average (10% of the gap), while HISS's and r²SCAN's failed it. HSE06's differences within a host missed by 0.14 eV, nearly their own mean size, its only three in oxides were about 0.4 eV too shallow, and no gate oxide or silicon nitride was checked."], "members": [{"member": "(0/-1)", "note": "Its own record has further notes.", "HSE06": 1.71, "DD-r²SCAN": 2.3, "HISS": 2.28, "r²SCAN": 0.88}, {"member": "(-2/-3)", "note": "Its own record has further notes.", "HSE06": 1.8, "DD-r²SCAN": 2.53, "HISS": 2.48}, {"member": "(-3/-4)", "note": "Its own record has further notes.", "HSE06": 2.03, "DD-r²SCAN": 2.75, "HISS": 2.7, "r²SCAN": 1.29}], "agreement": {"margin": 0.03, "all methods": {"on_each_member's_sign": {"disagree": 0}, "on_each_pair's_order": {"disagree": 0}}, "DD-r²SCAN against HSE06": {"on_each_member's_sign": {"disagree": 0}, "on_each_pair's_order": {"disagree": 0}, "mean_difference": 0.68, "mean_absolute_difference_as_percent_of_the_mean_size": 36.8, "mean_absolute_difference_in_changes_between_members_as_percent_of_their_mean_size": 43.7}, "HISS against HSE06": {"on_each_member's_sign": {"disagree": 0}, "on_each_pair's_order": {"disagree": 0}, "mean_difference": 0.64, "mean_absolute_difference_as_percent_of_the_mean_size": 34.7, "mean_absolute_difference_in_changes_between_members_as_percent_of_their_mean_size": 34.4}, "r²SCAN against HSE06": {"on_each_member's_sign": {"disagree": 0}, "on_each_pair's_order": {"disagree": 0}, "mean_difference": -0.785, "mean_absolute_difference_as_percent_of_the_mean_size": 42.0, "mean_absolute_difference_in_changes_between_members_as_percent_of_their_mean_size": 28.1}}}, {"quantity": "the mean of the two charges' relaxation energies, in eV", "methods_and_checks": ["DFT, in supercells of 120 to 224 sites, with the screened hybrid HSE06, r²SCAN with 1/ε∞ of exact exchange (DD-r²SCAN), the middle-range hybrid HISS and plain r²SCAN. Each has its own band edges and its own curves, along the line between the two charges' minima. A small v is a vacancy. These missed their lab check: 20 in HSE06, mostly in GaN, were too large by 0.17 eV on average (53% of their mean), as an offset and not a factor, though changes within a host were good to 28%."], "members": [{"member": "(0/-1)", "note": "Its own record has further notes.", "HSE06": 1.2, "DD-r²SCAN": 1.32, "HISS": 1.48, "r²SCAN": 0.87}, {"member": "(-2/-3)", "note": "Its own record has further notes.", "HSE06": 1.24, "DD-r²SCAN": 1.5, "HISS": 1.62}, {"member": "(-3/-4)", "note": "Its own record has further notes.", "HSE06": 1.25, "DD-r²SCAN": 1.48, "HISS": 1.63, "r²SCAN": 0.5}], "agreement": {"margin": 0.03, "all methods": {"on_each_member's_sign": {"disagree": 0}}, "DD-r²SCAN against HSE06": {"on_each_member's_sign": {"disagree": 0}, "on_each_pair's_order": {"disagree": 0}, "mean_difference": 0.203, "mean_absolute_difference_as_percent_of_the_mean_size": 16.5, "mean_absolute_difference_in_changes_between_members_as_percent_of_their_mean_size": 280.0}, "HISS against HSE06": {"on_each_member's_sign": {"disagree": 0}, "on_each_pair's_order": {"disagree": 0}, "mean_difference": 0.347, "mean_absolute_difference_as_percent_of_the_mean_size": 28.2, "mean_absolute_difference_in_changes_between_members_as_percent_of_their_mean_size": 200.0}, "r²SCAN against HSE06": {"on_each_member's_sign": {"disagree": 0}, "on_each_pair's_order": {"agree": 0}, "mean_difference": -0.54, "mean_absolute_difference_as_percent_of_the_mean_size": 44.1, "mean_absolute_difference_in_changes_between_members_as_percent_of_their_mean_size": 840.0}}}, {"quantity": "the classical barrier to capturing an electron, in eV, where the level is in the gap and the curves give one under 2.5", "methods_and_checks": ["DFT, in supercells of 120 to 224 sites, with the screened hybrid HSE06, r²SCAN with 1/ε∞ of exact exchange (DD-r²SCAN), the middle-range hybrid HISS and plain r²SCAN. Each has its own band edges and its own curves, along the line between the two charges' minima. A small v is a vacancy. These missed their lab check: half of 16 in HSE06 were 0.12 to 2.3 eV where the measured activation energy is under 0.09, so a high one doesn't show that the real capture is slow."], "members": [{"member": "(0/-1)", "note": "Its own record has further notes.", "HSE06": 0.09}, {"member": "(-2/-3)", "note": "Its own record has further notes. HSE06's and DD-r²SCAN's rest on an extended curve.", "HSE06": 0.03}, {"member": "(-3/-4)", "note": "Its own record has further notes.", "HSE06": 0.01, "DD-r²SCAN": 0.06, "HISS": 0.06}]}, {"quantity": "the classical barrier to capturing a hole, in eV, where the level is in the gap and the curves give one under 2.5", "methods_and_checks": ["DFT, in supercells of 120 to 224 sites, with the screened hybrid HSE06, r²SCAN with 1/ε∞ of exact exchange (DD-r²SCAN), the middle-range hybrid HISS and plain r²SCAN. Each has its own band edges and its own curves, along the line between the two charges' minima. A small v is a vacancy. These missed their lab check: half of 16 in HSE06 were 0.12 to 2.3 eV where the measured activation energy is under 0.09, so a high one doesn't show that the real capture is slow."], "members": [{"member": "(0/-1)", "note": "Its own record has further notes. r²SCAN's rests on an extended curve.", "r²SCAN": 0.0}, {"member": "(-2/-3)", "note": "Its own record has further notes. HSE06's is not found, as the level stops moving. DD-r²SCAN's and HISS's rest on an extended curve. In HSE06 the carrier moves to other atoms on the way to the valence band, and the curves follow it."}, {"member": "(-3/-4)", "note": "Its own record has further notes. HSE06's is 0.1 to 0.3, by where the extension begins. DD-r²SCAN's, HISS's and r²SCAN's rest on an extended curve. In HSE06 the range of the hole's barrier includes an extension from a point at which two orbitals seem to mix, which tends to be too high."}]}]}